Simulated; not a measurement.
{"formula": "As2Se2S", "space_group": "C2/m", "property": "shifts of the vibrations at Γ with pressure", "method": {"name": "harmonic modes at Γ, from force constants by displacements in r²SCAN+rVV10, in cells with 2% less and more volume, with the shape and atoms relaxed", "program": "The DFT code, with our own scripts for the modes and their slopes", "known_error": "In our tests on 14 insulators without moments, half of 62 measured slopes, all under 10 cm⁻¹ per GPa, were met within 0.4, and nine in ten within 1.1."}, "notes": ["A Grüneisen parameter is −d ln ν/d ln V, and a slope is that times the frequency over the bulk modulus, both at zero pressure and 0 K.", "Under 50 cm⁻¹ neither a Grüneisen parameter nor a slope counts as a value, since a small error in the forces can change them much.", "In our tests, two codes' Grüneisen parameters differed by up to 0.15 for lines above 170 cm⁻¹, and mostly by up to 0.4 for those from 90 to 150, and none under 90 was compared. For a line near 90 cm⁻¹ that pressure softens fast, they were −5.9 and −4.4.", "Polar modes are taken at their transverse frequencies.", "The cell's angles change too, so the axes' changes needn't add up to the volume's."], "caution": "The crystal's structure or ground state is in some doubt; see the notes after the results.", "structure": {"cell": {"a": 13.73, "b": 3.672, "c": 9.455, "beta": 95.85}, "sites": [["As", "4i", 0.1076, 0, 0.4223], ["As", "4i", 0.2938, 0, 0.8689], ["Se", "4i", 0.2672, 0, 0.3302], ["Se", "4i", 0.4758, 0, 0.7204], ["S", "4i", 0.1431, 0, 0.9568]], "relaxed_in": "r²SCAN+rVV10", "starting_structure": "a calculated one, made by putting other elements into a structure from the Materials Project or the Crystallography Open Database and relaxing it with the learned potential PET-OMat"}, "values": {"highest_mode_slope_cm-1_per_GPa": -13.7, "highest_mode_gruneisen_parameter": -0.82, "least_gruneisen_parameter_of_modes_from_50_cm-1": -0.82, "modes": [{"frequency_cm-1": 43, "symmetry": "Ag", "allowed_in": "Raman", "gruneisen_parameter": null, "slope_cm-1_per_GPa": null, "kinetic_energy_and_motion": "Se 58%, As 37%"}, {"frequency_cm-1": 47, "symmetry": "Bu", "allowed_in": "infrared", "gruneisen_parameter": null, "slope_cm-1_per_GPa": null, "kinetic_energy_and_motion": "Se 55%, As 37%"}, {"frequency_cm-1": 50, "symmetry": "Bg", "allowed_in": "Raman", "gruneisen_parameter": null, "slope_cm-1_per_GPa": null, "kinetic_energy_and_motion": "As 60%, Se 39%"}, {"frequency_cm-1": 52, "symmetry": "Ag", "allowed_in": "Raman", "gruneisen_parameter": 2.9, "slope_cm-1_per_GPa": 7.5, "kinetic_energy_and_motion": "Se 62%, As 34%"}, {"frequency_cm-1": 54, "symmetry": "Au", "allowed_in": "infrared", "gruneisen_parameter": 3.1, "slope_cm-1_per_GPa": 8.2, "kinetic_energy_and_motion": "As 85%, Se 15%; stretches As–Se"}, {"frequency_cm-1": 77, "symmetry": "Bg", "allowed_in": "Raman", "gruneisen_parameter": 1.8, "slope_cm-1_per_GPa": 6.9, "kinetic_energy_and_motion": "As 85%"}, {"frequency_cm-1": 84, "symmetry": "Au", "allowed_in": "infrared", "gruneisen_parameter": 1.6, "slope_cm-1_per_GPa": 6.7, "kinetic_energy_and_motion": "Se 65%, S 18%, As 17%"}, {"frequency_cm-1": 91, "symmetry": "Ag", "allowed_in": "Raman", "gruneisen_parameter": 0.8, "slope_cm-1_per_GPa": 3.5, "kinetic_energy_and_motion": "As 54%, Se 42%"}, {"frequency_cm-1": 100, "symmetry": "Bu", "allowed_in": "infrared", "gruneisen_parameter": 0.9, "slope_cm-1_per_GPa": 4.5, "kinetic_energy_and_motion": "As 54%, Se 36%"}, {"frequency_cm-1": 109, "symmetry": "Bg", "allowed_in": "Raman", "gruneisen_parameter": 0.9, "slope_cm-1_per_GPa": 4.7, "kinetic_energy_and_motion": "Se 84%"}, {"frequency_cm-1": 126, "symmetry": "Ag", "allowed_in": "Raman", "gruneisen_parameter": 0.0, "slope_cm-1_per_GPa": 0.2, "kinetic_energy_and_motion": "Se 61%, As 39%"}, {"frequency_cm-1": 139, "symmetry": "Bu", "allowed_in": "infrared", "gruneisen_parameter": 0.3, "slope_cm-1_per_GPa": 2.2, "kinetic_energy_and_motion": "Se 68%, As 26%"}, {"frequency_cm-1": 150, "symmetry": "Ag", "allowed_in": "Raman", "gruneisen_parameter": 0.0, "slope_cm-1_per_GPa": 0.3, "kinetic_energy_and_motion": "Se 51%, As 40%"}, {"frequency_cm-1": 158, "symmetry": "Bu", "allowed_in": "infrared", "gruneisen_parameter": 0.0, "slope_cm-1_per_GPa": -0.1, "kinetic_energy_and_motion": "Se 50%, As 35%, S 15%; stretches As–Se"}, {"frequency_cm-1": 170, "symmetry": "Au", "allowed_in": "infrared", "gruneisen_parameter": -0.12, "slope_cm-1_per_GPa": -1.1, "kinetic_energy_and_motion": "Se 40%, As 31%, S 29%; stretches As–Se"}, {"frequency_cm-1": 177, "symmetry": "Bg", "allowed_in": "Raman", "gruneisen_parameter": -0.3, "slope_cm-1_per_GPa": -2.6, "kinetic_energy_and_motion": "As 50%, Se 50%; stretches As–Se"}, {"frequency_cm-1": 182, "symmetry": "Au", "allowed_in": "infrared", "gruneisen_parameter": 0.48, "slope_cm-1_per_GPa": 4.4, "kinetic_energy_and_motion": "S 43%, Se 33%, As 23%"}, {"frequency_cm-1": 206, "symmetry": "Bg", "allowed_in": "Raman", "gruneisen_parameter": 0.23, "slope_cm-1_per_GPa": 2.3, "kinetic_energy_and_motion": "S 80%, Se 16%"}, {"frequency_cm-1": 207, "symmetry": "Ag", "allowed_in": "Raman", "gruneisen_parameter": 0.2, "slope_cm-1_per_GPa": 2.1, "kinetic_energy_and_motion": "As 63%, Se 28%; stretches As–Se"}, {"frequency_cm-1": 216, "symmetry": "Bu", "allowed_in": "infrared", "gruneisen_parameter": 0.2, "slope_cm-1_per_GPa": 2.1, "kinetic_energy_and_motion": "Se 43%, As 40%, S 17%; stretches As–Se"}, {"frequency_cm-1": 219, "symmetry": "Ag", "allowed_in": "Raman", "gruneisen_parameter": -0.04, "slope_cm-1_per_GPa": -0.4, "kinetic_energy_and_motion": "S 54%, Se 30%, As 16%"}, {"frequency_cm-1": 237, "symmetry": "Ag", "allowed_in": "Raman", "gruneisen_parameter": -0.17, "slope_cm-1_per_GPa": -2.0, "kinetic_energy_and_motion": "As 48%, Se 33%, S 18%; stretches As–Se"}, {"frequency_cm-1": 248, "symmetry": "Bu", "allowed_in": "infrared", "gruneisen_parameter": -0.58, "slope_cm-1_per_GPa": -7.2, "kinetic_energy_and_motion": "As 45%, Se 39%, S 16%; stretches As–Se"}, {"frequency_cm-1": 264, "symmetry": "Ag", "allowed_in": "Raman", "gruneisen_parameter": 0.02, "slope_cm-1_per_GPa": 0.3, "kinetic_energy_and_motion": "As 51%, Se 33%, S 17%; stretches As–Se"}, {"frequency_cm-1": 273, "symmetry": "Bu", "allowed_in": "infrared", "gruneisen_parameter": 0.34, "slope_cm-1_per_GPa": 4.7, "kinetic_energy_and_motion": "S 45%, As 42%; stretches As–S"}, {"frequency_cm-1": 318, "symmetry": "Ag", "allowed_in": "Raman", "gruneisen_parameter": -0.74, "slope_cm-1_per_GPa": -11.8, "kinetic_energy_and_motion": "S 80%, As 18%; stretches As–S"}, {"frequency_cm-1": 335, "symmetry": "Bu", "allowed_in": "infrared", "gruneisen_parameter": -0.82, "slope_cm-1_per_GPa": -13.7, "kinetic_energy_and_motion": "S 63%, As 34%; stretches As–S"}], "bulk_modulus_GPa": 20, "percent_change_of_axes_for_1_percent_of_volume": {"a": 0.64, "b": 0.03, "c": 0.32}}, "ground_state": {"method": "r²SCAN+rVV10", "program": "dft", "energy_above_hull_meV_per_atom": 36, "magnetic_order": "none"}, "notes_on_the_results": {"notes": ["A separate calculation of its harmonic spectrum, by frozen waves, found no imaginary mode at its own wavevectors.", "The remaining notes are on the crystal's structure and ground state.", "Another structure of this formula, one from our own calculations in space group P1, whose strongest bonds, judged by their lengths, form layers, lies 34 meV per atom below the crystal.", "At its size, the gap in r²SCAN+rVV10 is typically 20 to 40% too narrow, by our tests, and can be under half the real one."]}, "run_times": {"this_property": ["r²SCAN+rVV10 relaxation in a fixed cell, 9 runs (10 atoms, 160 k-points): from 8 s (1 step) to 30 s (8 steps) on 16 vCPUs (AMD EPYC), summing to 3.0 min.", "r²SCAN+rVV10 finite-difference Γ-point phonons with their ground state, 4 runs (10 atoms): from 89 s (108 k-points) to 6.0 min (432 k-points) on 16 vCPUs (AMD EPYC), summing to 19 min.", "Together these used 5.8 vCPU-hours."]}}